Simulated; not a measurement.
{"step": "HfF2* + H* → HfF* + HF*", "face": "HfN(100)", "about": "Part of a network of reactions for the thermal atomic layer deposition of HfN on itself. The slab was cut from the crystal at rev-vdW-DF2's lattice (a = 4.529 Å), and is 6.9 Å thick, with its lowest 50% of atoms held and Hf and N outermost. In rev-vdW-DF2 it had the lowest surface energy of 6 endings with the film's own formula, of 6 low-index faces that aren't polar, each in its smallest cell. In rev-vdW-DF2's tests of this slab with Cl, CO and an adatom, a finer k-mesh than the energies' moved an energy of adsorption by up to 0.02 eV (1.1%), a wider cell (where the site was the same) by 0.01 eV (0.6%), and more held layers by 0.07 eV (3.0%), where the percentages are of those energies' mean size. Its low work function can bring the program's warning of density in the vacuum, but 7.5 Å more vacuum moved the energies of NH₃, NH₂ and Br by at most 0.001 eV (0.1% of their binding). Vibrations are taken on a rigid slab, so by the reduced mass the stretch of a bond to one of its N, other than H's, can be a quarter or more too low.", "method": "Plane-wave PAW DFT in our DFT code. rev-vdW-DF2 made the structures and vibrations, from starts that learned potentials proposed, and r²SCAN+rVV10, optB88-vdW and RPBE are single points on those structures. optB88-vdW is close kin to rev-vdW-DF2, so their agreement shows little, and RPBE has no dispersion, so it binds large fragments too weakly. A star marks what is adsorbed. Each fragment is alone in its cell on a clean face, where a film that grows is crowded and rough. Energies are electronic, with no zero-point energy unless they say so. The slab is Hf40N40, with its lowest 40 atoms held, in a cell of 1.03 nm² by 25 Å, with a dipole correction. Its k-mesh is 2×2 shifted for structures and 3×3 for energies, which are extrapolated from a Gaussian smearing of 0.2 eV. Each energy had a search for lower electronic states. rev-vdW-DF2's also tested for a magnet, and the other methods have spin only where it found one. Wavenumbers are with the slab held still, so by the reduced mass the stretch of a bond to one of its atoms is too low, by up to about half where that atom is much the lighter. Reactants and products are each at their lowest found, and apart, from runs that aren't among those timed here. Atoms count as bonded within 1.22 times the sum of their covalent radii plus 0.1 Å, and hollows of different stacking aren't told apart.", "search": "The learned potential PET-MAD began 36 scans and 80 guesses with the bonds half made, and refined the lowest, which it also tried at 24 other places. Another learned potential climbed from 32 copies of the lowest tops. DFT tried 2 of the lowest paths, and a lower one may exist. Moves between sites and conformers are taken to be faster than the step. One calculator jumped between all these structures, which is the likely cause of any warning on its trajectory's energy.", "known_errors": ["Against 15 barriers of small molecules on Ru, Rh, Ir and NiAl, derived from measurements (three are those of functionals that match molecular beams, one of them RPBE), the mean absolute error was 0.41 eV (46% of the mean size) in rev-vdW-DF2, 0.50 (55%) in r²SCAN+rVV10, 0.35 (39%) in optB88-vdW and 0.16 (18%) in RPBE. On average rev-vdW-DF2 put the 7 from the gas 0.56 eV (77%) too low, the 5 splittings on the surface 0.29 eV (31%) too low and the 3 recombinations 0.28 eV (22%) too high. In rev-vdW-DF2, 29 differences between them of over 0.2 eV (0.87 on average) were 58% off, and 86% had the right sign. So rev-vdW-DF2 missed our pass mark (0.2 eV and 25%, with differences under 50% off and 85% right in sign). RPBE met it. Trends between faces are barely tested. No measured case had a halogen, a precursor or a large ligand, or was on Mo or a silicide.", "In all 26 whole reactions that were checked against tabulated enthalpies (of metal halides, carbonyls and RuO₄), all four methods put the way from the gaseous precursor to the film too far uphill, by a mean 1.6 to 1.9 eV a molecule (47% to 57% of the mean size). Their spread doesn't show this error, and how it's shared among the steps is unknown.", "A random 162 steps were searched again on PET-MAD alone, about three times as hard and from another seed. In rev-vdW-DF2 its top was over 0.1 eV lower (about 14% of a typical barrier) in 24, and that much higher in 11. Only 10 of the lower ones were converged saddles that lead to the products, and those were at most 0.5 eV lower.", "As a test of the program alone, VASP made r²SCAN+rVV10 single points on the same structures for 1099 steps of smaller fragments without spin. Its barriers differed from our DFT code's by a mean 0.004 eV (0.6% of their mean size), and by at most 0.03."], "outcome": "On the lowest proposed path DFT couldn't converge this step's saddle, so the barrier is only an estimate, which may be too high or too low. The top is no stationary point: DFT relaxed it with its reacting coordinates held where PET-MAD's path was highest, and with springs on any other bond within the adsorbate that was about to part. ", "in_rev-vdW-DF2": {"apart": {"HfF2*": "Hf to 4 Hf and 1 N; F to 1 Hf (×2)", "H*": "H to 1 Hf", "HfF*": "Hf to 4 Hf and 1 N"}, "at_the_top": {"bonds_to_the_slab_Å": {"Hf1–N(s)": [2.06], "Hf1–Hf(s)": [3.03, 3.09, 3.14, 3.17], "F2–Hf(s)": [2.33], "F3–Hf(s)": [2.22]}, "own_bonds_Å": {"Hf1–F3": 2.08, "F2–H4": 1.06}, "bader_charge_e": -0.36, "bader_charges_e": {"Hf1": 0.79, "F2": -0.76, "F3": -0.79, "H4": 0.4}, "work_function_eV": {"clean": 2.87, "with_it": 3.26}, "d_band_centre_of_the_bonded_atoms_when_clean_eV": 1.44, "largest_move_of_a_slab_atom_Å": 0.14, "wavenumbers_cm-1": "53 71 99 120 137 156 192 258 406 597 782 1513"}}, "notes": ["HF* has no energy, as it relaxed to F* + H*."], "doubts": ["Some of these results are doubtful; see the notes after them."], "notes_on_the_results": {"doubts": ["No minimum was found for HF on this face, so the barrier leaves out the products. With HF as a gas they lie 3.83 eV above the reactants in rev-vdW-DF2, and 0.73 eV above this top, so freeing it takes at least that much more."]}, "run_times": ["a search for a fragment's poses with the learned potential PET-MAD (83 atoms): 328 s on 16 vCPUs (AMD EPYC).", "a search for a step's saddles with the learned potential PET-MAD (84 atoms): 3,131 s on 16 vCPUs (Intel Xeon).", "rev-vdW-DF2 search for a saddle and its ends in our DFT code, with the learned potential PET-MAD choosing the steps (84 atoms): 2,246 s on 16 vCPUs (AMD EPYC).", "rev-vdW-DF2 relaxation of a slab in our DFT code (80 atoms): 41 s on 16 vCPUs (AMD EPYC).", "rev-vdW-DF2 single point on a slab in our DFT code, with a search for lower electronic states, 3 runs (80 to 84 atoms): 50 to 1,069 s each on 16 vCPUs (AMD EPYC, Intel Xeon).", "r²SCAN+rVV10 single point on a slab in our DFT code, with a search for lower electronic states, 2 runs (80 to 84 atoms): 185 to 257 s each on 16 vCPUs (AMD EPYC).", "optB88-vdW single point on a slab in our DFT code, with a search for lower electronic states, 2 runs (80 to 84 atoms): 68 to 215 s each on 16 vCPUs (AMD EPYC, Intel Xeon).", "RPBE single point on a slab in our DFT code, with a search for lower electronic states, 2 runs (80 to 84 atoms): 55 to 60 s each on 16 vCPUs (AMD EPYC).", "searches for saddles and their ends with a learned potential, and not DFT (84 atoms): 22 s on one shared H100.", "rev-vdW-DF2 force constants of an adsorbate by finite differences in our DFT code (84 atoms): 554 s on 16 vCPUs (Intel Xeon)."]}